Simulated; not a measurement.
{"formula": "Bi2CuSbO6", "space_group": "P2_1/c", "property": "point defect", "of": {"defect": "Sb on Bi's site"}, "method": {"name": "r²SCAN supercell at one k-point, searched from several starting structures in PBEsol, corrected for its size, and set against HSE06's band edges", "program": "VASP 6.6.1, with our DFT code for the band edges and the permittivity, and pydefect 0.10.1 for the correction", "known_error": "This sort of defect wasn't checked systematically, but donors' levels deeper than 0.1 eV were 0.4 eV from measured ones on average, and anion vacancies' 0.6 eV, and localised holes were up to 0.8 eV too deep; formation energies were 0.5 eV off for Schottky and Frenkel pairs, nearly all in halides, and a like calculation of neutral oxygen vacancies was 0.8 eV off."}, "notes": ["Charges from +2 to −2 were calculated, in a supercell of 80 atoms whose images lie 11.1 Å apart. There, at one mean-value k-point, away from Γ, VASP relaxed 17 defect structures with PBEsol, and then, with r²SCAN, the best at each charge that the defect held. A relaxation stops, often at its first step in the second functional, once it is predicted to gain under 4 meV more in the first or 8 meV in the second, and that gain is counted. One that runs out of steps may have up to 50 meV left. The size correction (after Kumagai and Oba) uses a static permittivity of 26 to 196 by axis.", "An electron that might trap itself beside it wasn't sought. Only the nearest neighbours are listed, so longer bonds may be left out. In such a compound of Bi, HSE06's gap may be too wide as well as too narrow, and the levels' depths err with it. The edges' error also passes into the formation energies of charged states, and of those with a shallow or localised carrier.", "The remaining notes are on the crystal's structure and ground state.", "r²SCAN binds monovalent Cu in oxides too weakly against divalent Cu and the metal, by about 0.1 eV for each Cu atom in our test against measurement. So it makes Cu₂O unstable against CuO and Cu, though the real one is stable.", "r²SCAN puts Cu's and Ag's filled d levels too high, so such a compound's gap is typically 0.8 to 1.5 eV too narrow, and can close.", "With spin–orbit coupling a gap in r²SCAN is usually too narrow, so it needn't be nearer the real one than the gap without."], "caution": "Some of these results are doubtful; see the notes after them.", "structure": {"cell": {"a": 5.828, "b": 6.482, "c": 9.003, "beta": 126.53}, "sites": [["Bi", "4e", 0.257, 0.0576, 0.756], ["Cu", "2a", 0, 0, 0], ["Sb", "2d", 0.5, 0, 0.5], ["O", "4e", 0.1549, 0.1194, 0.4582], ["O", "4e", 0.3316, 0.7179, 0.4405], ["O", "4e", 0.362, 0.0478, 0.2347]], "relaxed_in": "r²SCAN", "starting_structure": "a calculated one from the Alexandria database"}, "values": {"host_band_gap_eV": 2.88, "stable_charges": [1, 0, -2], "transition_levels": [{"charges": "+1/0", "above_valence_band_eV": 0.75, "below_conduction_band_eV": 2.12, "kind": "hole localised at the defect"}, {"charges": "0/-2", "above_valence_band_eV": 2.08, "below_conduction_band_eV": 0.79}], "formation_energy_with_fermi_level_at_valence_band_top_eV": {"+1": 0.64, "0": 1.39, "-1": 4.03, "-2": 5.55}, "formation_energy_with_fermi_level_in_mid_gap_eV": 1.39, "growth_for_these_energies": {"favours_the_defect": "most", "chemical_potentials_from_elements_at_0_K_eV": {"Sb": -1.88, "Bi": -0.92}, "in_equilibrium_with": ["the phases into which the crystal would decompose, in its place", "elemental Cu", "solid Bi₂CuO₄ from the Materials Project", "solid BiSbO₄ from the Materials Project"]}, "unpaired_electrons": {"+1": 1, "0": 0, "-2": 0}, "capture_of_a_carrier": {"charge_before": 1, "captures": "electron", "zero_phonon_line_eV": 2.12, "relaxation_energy_eV": 0.45, "mean_phonon_energy_meV": 45, "huang_rhys_factor": 10.0, "classical_barrier_to_nonradiative_capture_eV": 1.54, "emission_peak_if_radiative_eV": 1.67, "emission_width_at_300_K_eV": 0.4}}, "ground_state": {"method": "r²SCAN", "program": "our DFT code", "energy_above_hull_meV_per_atom": 99, "magnetic_order": "none"}, "notes_on_the_results": {"notes": ["Aligned by the mean electrostatic potential, HSE06's valence-band top lies 0.93 eV below r²SCAN's, and its conduction-band bottom 0.17 eV above r²SCAN's, whose gap is 1.78 eV with the supercell's settings. These values leave out spin–orbit coupling, which narrows the ground state's gap by 0.37 eV. Unless it is said below, a deep level stays put while those edges move, so its depth changes by that edge's shift.", "At the level (+1/0) the hole is localised on a single Cu (one with 4 O neighbours). Its energy is taken from the orbital that it empties, in the distorted cell with that orbital filled, since r²SCAN would spread it out, and moves with the valence-band top from r²SCAN to HSE06. The level (0/−2) takes more than one electron at once (negative U), and there the charge −1 lies 0.56 eV higher.", "At a charge of 0, it has 5 O at 2.04 to 2.83 Å, where Bi had 6 O at 2.28 to 2.66 Å (of which 1 O is now 2.84 Å away), and lies 0.3 Å off the site. At a charge of −2, it has 3 O at 1.98 to 2.10 Å, where Bi had 6 O at 2.28 to 2.66 Å (of which 3 O are now 2.55 to 3.17 Å away), and lies 0.6 Å off the site, and one O atom has moved 1.0 Å off its site. At a charge of +1 the defect has the localised hole. 82% of its orbital is on one Cu. The Cu's 4 bonds to O, of 1.99 to 2.26 Å, shorten by between 0.01 and 0.13 Å.", "These energies put the crystal 99 meV per atom above its competing phases of other formulas, so it is taken as level with them, which narrows the chemical potentials' range or fixes them.", "At a charge of +1 the defect can capture an electron from the conduction-band bottom, which frees 2.12 eV. The atoms then move, by 3.3 amu^½ Å in mass-weighted distance, and give 0.45 eV to phonons, so the emission peaks at 1.67 eV. Of that relaxation, 0.24 eV is the correction for the cell's size, mostly for the ions' polarisation beyond it. The motion and its forces are only those within the cell. By the forces that set off that motion, the phonons' mean energy is 45 meV, and so the Huang–Rhys factor is 10.0. That makes the band 0.34 eV wide at half its height in the cold, and 0.40 eV at 300 K. The two states' parabolas cross 1.5 eV up, which is the classical barrier to capture without light. Any error in HSE06's gap passes into these energies. Stiff modes rule the phonons' mean energy, so the Huang–Rhys factor is a lower bound. The electron is taken from its band's edge, though by this method it first traps itself in this crystal, by 0.39 eV, which would lower the zero-phonon line by as much. In our tests in GaN, this method's emission peaks were 0.15 to 0.9 eV too low.", "By this method a hole also traps itself in the perfect crystal, by 0.51 eV, so no more than the rest of its depth binds it to the defect.", "O₂ is taken as no richer than at 1000 K and 1 bar, and all else is at 0 K. With the Fermi level less than 0.10 eV below the conduction-band bottom its energy is below zero, so it would form until it had pushed the Fermi level back. No growth is in equilibrium with so unstable a crystal. Its own atoms' chemical potentials are on average 0.10 eV higher than those that are used, and one element's may be many times that, which would shift the formation energies, but not the levels."]}, "run_times": {"this_property": ["Our DFT code, r²SCAN single point (20 atoms, 36 k-points): 15 s on 4 vCPUs (AMD EPYC).", "Our DFT code, HSE06 single point with band energies (20 atoms, 36 k-points, bands at 4 k-points): 81 s on 16 vCPUs (AMD EPYC).", "Our DFT code, r²SCAN single point with band energies (20 atoms, 80 k-points, bands at 4 k-points): 35 s on 4 vCPUs (Intel Xeon).", "Our DFT code, r²SCAN DFPT Γ-point phonons, permittivity and Born charges with their ground state (20 atoms, 54 k-points, further k-points of its own for the field's response): 2.1 min on 16 vCPUs (Intel Xeon).", "Our DFT code, r²SCAN DFPT Γ-point phonons with their ground state (20 atoms, 224 k-points): 2.3 min on 16 vCPUs (AMD EPYC).", "pydefect, finite-size charge corrections, 21 runs: 2 to 4 s each on 4 vCPUs, summing to 61 s.", "Its runs, timed or not, include those on the perfect crystal, and any on an element, but not those behind its hull of competing phases."]}}